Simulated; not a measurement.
{"material": "amorphous SiO₂/largely crystalline HfO₂ with an oxide layer of 75% Tb and 25% Pr", "family": "dipole layers between amorphous silica and largely crystalline hafnia", "design": {"dopant": "Pr", "codopant": "Tb", "share": 75}, "added_cations_1e14_per_cm2": {"Pr": 1.81, "Tb": 5.44}, "method": "Learned potentials made this structure. NEP89 quenched the two films, and PET-MAD relaxed them, and then, with every mass set to 25 u, melted the middle of the stack at 5000 K, held it at 3200 K for 4.5 ps, cooled it to 1400 K in 9 ps and then to 100 K, and relaxed it. r²SCAN in our DFT code at 500 eV (PAW, Γ point, dipole correction) then relaxed it for up to 12 steps, towards 0.12 eV/Å. Atoms tagged 0 stayed where the potentials put them, and those tagged 2 moved as one body. The undoped stacks' and crystalline oxides' values were calculated beforehand in our DFT code, with the same PAW files. A threshold shift is the vacuum step of a blank, which is the same stack with a layer of HfO₂, less this stack's. The learned potential is poor for open 4f shells, so it melted La in place of Pr, and only the DFT relaxation tells the two apart. There Pr is trivalent, with its 4f electrons held in the core, so their levels are left out of the gap. The learned potential is poor for open 4f shells, so it melted Y in place of Tb, and only the DFT relaxation tells the two apart. There Tb is trivalent, with its 4f electrons held in the core, so their levels are left out of the gap.", "check_against_measurements": "This method missed its check: for six elements, differences between mean shifts were 0.32 V off, where 0.25 was allowed and predicting no change gives 0.44. That supports a large change's direction, and not its size. The other quantities are unchecked. No measured shift was compared for Pr. No measured shift was compared for Tb.", "limits": "There is no silicon channel, gate metal or fixed charge, and the layer was put at the interface by hand. The potentials have no explicit long-range electrostatics. PET-MAD's energies favour large dipoles more than r²SCAN's do, so it probably exaggerates differences between layers. The slab's free faces can set its gap. The melt's height is fixed by an assumed volume for each oxide, which the added thickness mostly repeats.", "note": "This is one small glass. Its step scatters from glass to glass by 0.6 to 1.2 V, depending on the layer, so only the mean of many is a prediction. A state's shares are as our DFT code divides it among the atoms, and another division would give other shares.", "caution": "Some of these results are doubtful; see the notes after them.", "zero_of_the_shifts": "The blank only adds HfO₂ to HfO₂, which should shift nothing, yet its vacuum step lies 0.26 ± 0.05 V from that of the stack with no layer, for an unknown cause. So the zero of these shifts is unsure by about that much, and those from the blank were mostly more negative than the measured ones.", "threshold_shift_of_all_cells_V": {"mean": -0.464, "standard_error": 0.074, "cells": 128, "mean_from_the_stack_with_no_layer": -0.199}, "r2SCAN": {"vacuum_step_hafnia_less_silica_eV": -1.931, "slab_gap_eV": 3.927, "highest_filled_state_shares": {"O": 0.95, "Si": 0.03, "Hf": 0.0, "Pr": 0.0, "Tb": 0.02}, "lowest_empty_state_shares": {"O": 0.4, "Si": 0.0, "Hf": 0.56, "Pr": 0.01, "Tb": 0.02}, "threshold_shift_V": 0.517, "largest_force_left_eV_per_angstrom": 0.094, "dopants": {"Pr": {"effective_coordination_number": 5.52, "oxygen_bond_angstrom": 2.42, "share_of_its_oxygens_on_Si": 0.42, "share_of_its_oxygens_on_Hf": 0.75}, "Tb": {"effective_coordination_number": 5.09, "oxygen_bond_angstrom": 2.283, "share_of_its_oxygens_on_Si": 0.62, "share_of_its_oxygens_on_Hf": 0.52}}, "Si_O_Si_bridges": 37, "oxygens_on_one_Si": 22, "O_O_bonds": 0}, "structure_from_the_learned_potentials": {"cell_angstrom": [10.5, 10.5, 29.0], "elements": "O O O O O Si Si O Si Si Si O Si Si O O O Si O Si Si O O Si Si Si O O O O O Si O O O O O O O O Si O O O Si O O O O O O O O Si O O O Si Si O Si Si Si O Si O Si O O O O O Hf O O O Hf O Hf O O O O O O O Hf O O O Hf Hf O O O O Hf O O O O O O Hf Hf O Hf O Hf O O Hf O O Hf Hf O O Hf O Hf O Hf O Hf O Hf O O Hf O Hf O O Hf O O O O O O O Hf Hf Pr Tb O Tb O Tb O O O Pr O O O Tb O O O Tb Tb O", "tags": "10101100000011110010110100110001001100111010000101011100101101001011011021122222121211221221222121211111111222211122211221121112221212122121121111111111111111111111", "positions_angstrom": [[0.952, 1.622, 15.138], [6.463, 9.793, 5.153], [8.282, 5.805, 12.335], [7.145, 3.904, 5.534], [6.11, 6.629, 13.744], [9.258, 0.858, 8.916], [5.062, 9.721, 5.991], [4.737, 3.018, 6.077], [2.286, 0.317, 6.07], [1.471, 7.931, 7.339], [6.609, 5.971, 8.426], [3.157, 4.156, 7.807], [1.684, 8.089, 12.616], [7.847, 4.931, 11.024], [1.413, 8.328, 8.929], [6.695, 5.823, 10.08], [5.326, 6.929, 8.051], [5.747, 4.28, 6.268], [2.603, 5.076, 10.255], [3.699, 2.698, 7.266], [10.055, 1.091, 14.532], [4.397, 1.999, 11.08], [3.79, 0.089, 5.434], [4.155, 2.701, 12.522], [8.681, 3.822, 6.101], [6.807, 9.943, 8.42], [9.693, 10.19, 9.913], [3.71, 8.01, 10.057], [4.597, 8.189, 5.881], [6.177, 4.528, 7.819], [0.676, 4.201, 8.445], [3.557, 1.579, 9.749], [8.748, 3.639, 7.721], [8.982, 10.395, 5.214], [4.314, 4.384, 12.684], [7.35, 0.204, 11.986], [1.889, 9.407, 6.782], [8.011, 6.479, 7.705], [9.69, 2.26, 9.646], [7.616, 0.83, 8.727], [2.157, 4.067, 9.106], [4.516, 2.015, 8.485], [2.649, 2.458, 13.08], [9.978, 0.842, 7.43], [9.97, 1.032, 5.814], [5.452, 10.163, 7.53], [8.366, 7.775, 5.391], [2.247, 2.545, 9.707], [2.732, 6.909, 7.087], [1.722, 9.182, 11.407], [0.962, 0.732, 5.206], [9.748, 1.363, 12.929], [3.05, 0.046, 9.639], [2.506, 9.03, 9.939], [9.45, 2.54, 5.454], [2.49, 1.681, 6.944], [3.085, 4.068, 15.299], [7.912, 9.303, 5.732], [6.562, 9.352, 11.557], [6.558, 9.211, 9.888], [9.066, 6.73, 6.445], [7.637, 6.954, 13.286], [4.341, 6.862, 6.742], [4.889, 5.607, 5.837], [10.344, 2.352, 18.896], [9.337, 5.275, 5.764], [9.718, 3.731, 8.994], [5.191, 8.969, 12.276], [0.046, 7.358, 6.776], [7.252, 3.544, 11.476], [9.154, 4.812, 10.068], [7.828, 9.237, 7.365], [9.584, 9.409, 22.307], [4.104, 5.977, 20.17], [5.135, 2.036, 13.619], [0.197, 0.659, 22.028], [6.916, 7.658, 23.398], [5.764, 2.409, 23.838], [4.325, 2.407, 22.318], [2.956, 9.4, 23.78], [3.978, 9.494, 20.064], [0.512, 5.909, 23.843], [3.959, 2.36, 20.104], [5.765, 5.912, 23.838], [6.931, 4.001, 14.464], [9.391, 2.552, 20.213], [6.917, 4.16, 23.403], [2.955, 5.904, 23.791], [0.765, 8.328, 16.853], [0.198, 4.157, 22.031], [9.582, 2.409, 22.31], [2.797, 7.69, 19.66], [2.919, 0.657, 21.832], [5.445, 4.157, 22.022], [2.956, 2.399, 23.796], [4.032, 10.133, 15.699], [9.583, 5.909, 22.306], [5.22, 2.81, 16.334], [0.513, 2.406, 23.847], [3.609, 7.785, 17.859], [1.416, 2.613, 19.366], [2.052, 8.682, 14.102], [1.791, 5.954, 19.025], [5.067, 4.781, 14.823], [8.086, 7.411, 19.636], [7.971, 5.736, 18.023], [7.328, 7.214, 16.571], [5.446, 7.655, 22.012], [4.328, 5.905, 22.317], [2.922, 7.645, 21.832], [8.204, 2.413, 23.775], [5.647, 5.619, 18.684], [6.264, 7.641, 18.495], [6.853, 5.783, 20.259], [1.665, 7.654, 23.417], [1.663, 4.154, 23.423], [8.172, 4.159, 21.818], [8.687, 1.784, 15.152], [0.154, 8.051, 14.964], [8.172, 0.663, 21.818], [6.913, 0.66, 23.401], [9.464, 5.954, 20.184], [2.687, 0.572, 19.745], [8.204, 9.41, 23.768], [2.694, 4.282, 19.731], [10.317, 0.874, 18.242], [5.05, 2.24, 18.213], [2.92, 4.147, 21.839], [0.514, 9.407, 23.845], [4.329, 9.405, 22.309], [9.349, 9.021, 20.05], [1.665, 0.655, 23.419], [5.969, 5.583, 16.561], [0.2, 7.66, 22.023], [8.339, 4.349, 19.681], [5.765, 9.409, 23.831], [8.204, 5.913, 23.77], [1.509, 9.344, 19.449], [8.175, 7.657, 21.816], [0.904, 6.123, 15.1], [3.873, 6.475, 15.09], [5.443, 0.659, 22.016], [4.86, 9.534, 17.405], [10.29, 9.39, 18.31], [1.83, 4.686, 13.443], [3.19, 1.716, 15.194], [8.497, 7.227, 14.728], [9.565, 9.871, 11.98], [6.026, 0.529, 18.035], [4.229, 6.248, 10.982], [2.648, 6.802, 12.439], [6.558, 3.586, 18.783], [9.927, 9.932, 14.614], [7.719, 3.39, 16.438], [6.012, 8.57, 16.014], [3.426, 0.853, 17.944], [8.685, 8.255, 17.685], [2.432, 6.102, 16.639], [9.626, 3.534, 18.042], [7.712, 8.282, 12.266], [0.085, 7.824, 12.806], [4.467, 8.414, 14.286], [7.417, 2.171, 13.094], [3.932, 4.325, 18.206]]}, "structure_after_r2SCAN": {"cell_angstrom": [10.5, 10.5, 29.0], "elements": "O O O O O Si Si O Si Si Si O Si Si O O O Si O Si Si O O Si Si Si O O O O O Si O O O O O O O O Si O O O Si O O O O O O O O Si O O O Si Si O Si Si Si O Si O Si O O O O O Hf O O O Hf O Hf O O O O O O O Hf O O O Hf Hf O O O O Hf O O O O O O Hf Hf O Hf O Hf O O Hf O O Hf Hf O O Hf O Hf O Hf O Hf O Hf O O Hf O Hf O O Hf O O O O O O O Hf Hf Pr Tb O Tb O Tb O O O Pr O O O Tb O O O Tb Tb O", "tags": "10101100000011110010110100110001001100111010000101011100101101001011011021122222121211221221222121211111111222211122211221121112221212122121121111111111111111111111", "positions_angstrom": [[0.79, 1.565, 15.072], [6.463, 9.793, 5.153], [8.271, 5.729, 12.237], [7.145, 3.904, 5.534], [5.994, 6.607, 13.439], [9.243, 0.852, 8.891], [5.062, 9.721, 5.991], [4.737, 3.018, 6.077], [2.286, 0.317, 6.07], [1.471, 7.931, 7.339], [6.609, 5.971, 8.426], [3.157, 4.156, 7.807], [1.602, 8.117, 12.502], [7.827, 4.86, 10.94], [1.352, 8.311, 8.92], [6.697, 5.813, 10.062], [5.326, 6.929, 8.051], [5.747, 4.28, 6.268], [2.583, 5.081, 10.27], [3.699, 2.698, 7.266], [9.885, 1.038, 14.498], [4.373, 1.847, 11.053], [3.79, 0.089, 5.434], [4.031, 2.634, 12.426], [8.681, 3.822, 6.101], [6.807, 9.943, 8.42], [9.668, 10.137, 9.826], [3.689, 8.036, 9.938], [4.597, 8.189, 5.881], [6.177, 4.528, 7.819], [0.676, 4.201, 8.445], [3.526, 1.545, 9.7], [8.748, 3.639, 7.721], [8.982, 10.395, 5.214], [4.222, 4.317, 12.544], [7.246, 0.144, 11.91], [1.889, 9.407, 6.782], [8.011, 6.479, 7.705], [9.706, 2.236, 9.636], [7.599, 0.837, 8.735], [2.158, 4.076, 9.102], [4.516, 2.015, 8.485], [2.501, 2.416, 12.902], [9.978, 0.842, 7.43], [9.97, 1.032, 5.814], [5.452, 10.163, 7.53], [8.366, 7.775, 5.391], [2.252, 2.555, 9.705], [2.732, 6.909, 7.087], [1.724, 9.239, 11.343], [0.962, 0.732, 5.206], [9.62, 1.256, 12.887], [2.977, 0.042, 9.505], [2.469, 9.04, 9.868], [9.45, 2.54, 5.454], [2.49, 1.681, 6.944], [2.949, 3.986, 15.137], [7.912, 9.303, 5.732], [6.478, 9.302, 11.46], [6.516, 9.156, 9.818], [9.066, 6.73, 6.445], [7.537, 6.897, 13.067], [4.341, 6.862, 6.742], [4.889, 5.607, 5.837], [10.326, 2.483, 18.505], [9.337, 5.275, 5.764], [9.731, 3.702, 8.975], [5.093, 8.913, 12.136], [0.046, 7.358, 6.776], [7.209, 3.465, 11.316], [9.174, 4.786, 10.044], [7.828, 9.237, 7.365], [9.574, 9.552, 21.883], [4.065, 6.096, 19.794], [4.992, 2.054, 13.582], [0.187, 0.802, 21.603], [6.906, 7.801, 22.974], [5.754, 2.551, 23.413], [4.315, 2.55, 21.893], [2.946, 9.543, 23.355], [3.961, 9.639, 19.538], [0.502, 6.052, 23.419], [3.956, 2.508, 19.735], [5.755, 6.055, 23.413], [6.886, 4.064, 14.146], [9.349, 2.679, 19.8], [6.906, 4.302, 22.979], [2.945, 6.046, 23.367], [0.8, 8.199, 16.67], [0.188, 4.3, 21.606], [9.571, 2.552, 21.886], [2.697, 7.784, 19.246], [2.909, 0.8, 21.408], [5.435, 4.3, 21.597], [2.946, 2.542, 23.372], [3.868, 10.069, 15.564], [9.573, 6.052, 21.882], [5.307, 3.014, 16.054], [0.502, 2.549, 23.423], [3.646, 7.703, 17.532], [1.381, 2.734, 19.029], [1.918, 8.662, 14.012], [1.718, 6.029, 18.735], [4.981, 4.652, 14.62], [8.088, 7.551, 19.233], [7.997, 5.878, 17.636], [7.274, 7.318, 16.224], [5.436, 7.798, 21.588], [4.317, 6.048, 21.892], [2.912, 7.788, 21.407], [8.193, 2.555, 23.351], [5.566, 5.79, 18.322], [6.241, 7.806, 18.148], [6.84, 5.937, 19.856], [1.654, 7.797, 22.992], [1.653, 4.297, 22.999], [8.162, 4.302, 21.394], [8.542, 1.803, 15.071], [0.048, 7.975, 14.822], [8.162, 0.806, 21.394], [6.903, 0.802, 22.976], [9.454, 6.103, 19.782], [2.622, 0.72, 19.312], [8.193, 9.552, 23.344], [2.667, 4.374, 19.369], [10.332, 0.996, 17.891], [5.054, 2.368, 17.882], [2.91, 4.289, 21.415], [0.503, 9.549, 23.42], [4.319, 9.548, 21.885], [9.366, 9.157, 19.628], [1.655, 0.798, 22.994], [5.949, 5.7, 16.242], [0.19, 7.802, 21.598], [8.32, 4.499, 19.281], [5.755, 9.552, 23.406], [8.194, 6.055, 23.346], [1.491, 9.491, 19.036], [8.164, 7.799, 21.391], [0.754, 6.048, 14.837], [3.761, 6.347, 14.808], [5.433, 0.802, 21.591], [4.864, 9.534, 17.185], [10.269, 9.504, 17.881], [1.824, 4.704, 13.179], [2.964, 1.649, 15.081], [8.412, 7.198, 14.473], [9.468, 9.827, 11.87], [5.937, 0.622, 17.736], [4.269, 6.324, 10.931], [2.609, 6.869, 12.317], [6.552, 3.737, 18.428], [9.78, 9.887, 14.707], [7.717, 3.646, 16.154], [5.959, 8.663, 15.691], [3.311, 1.19, 17.536], [8.664, 8.383, 17.272], [2.331, 5.987, 16.369], [9.665, 3.688, 17.646], [7.641, 8.215, 12.068], [0.003, 7.853, 12.652], [4.316, 8.355, 14.124], [7.296, 2.122, 12.99], [3.881, 4.458, 17.83]]}, "notes_on_the_results": {"known_limit": "Where our DFT code holds a lanthanide's 4f shell in the core, it uses pslibrary's PAW files with an added f projector. That projector was set by agreement with VASP, so a repeat in VASP isn't wholly independent. "}, "run_times": ["melt and quench of 2 cells with the learned potential PET-MAD, 64 runs (164 atoms): 2,642 to 5,636 s each on 4 vCPUs (AMD EPYC, Intel Xeon).", "r²SCAN relaxation in our DFT code, 128 runs (164 atoms): 145 to 1,518 s each on 16 vCPUs (AMD EPYC, Intel Xeon).", "HSE06 single point in our DFT code, 4 runs (164 atoms): 459 to 726 s each on 16 vCPUs (AMD EPYC)."]}